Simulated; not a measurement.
{"formula": "CsNaHgF6", "space_group": "P312", "property": "relaxed structure and formation energy", "method": {"name": "r²SCAN", "program": "our DFT code", "known_error": "On oxides and halides in our tests, it missed measured formation enthalpies by 0.07 eV per atom and volumes by 1% on average. Its competing phases and elements may have used any of our builds. Put on one zero, their energies agreed within 0.13 meV per atom in nine of ten, but about one magnetic run in fifty ended in another state."}, "notes": ["A learned potential took the relaxation's first steps, and DFT finished it. No distortion of lower symmetry was looked for, except any that an order of spins or orbitals brings, so the crystal may be unstable against one.", "The values with spin–orbit coupling rest on a further run, with no atom moved and the spins started along c. All the others leave it out. In our tests on six compounds, our DFT code and VASP differed by 0.01 eV per atom on average in the coupling's effect on the formation energy.", "The hull is built from a list of measured and predicted phases of these elements, in the same method. Most of those were relaxed by a learned potential and then loosely by DFT, which in a few left the potential's cell as it was.", "The formation energy is relative to bcc Cs, bcc Na, solid Hg and F₂ molecules.", "Our list of phases has no other structure of this formula, so none was compared.", "Its gap is called direct or indirect in the zone of the magnetic cell, which is twice as large as the crystal's primitive cell and folds its bands.", "The gap of a halide in r²SCAN is typically 25 to 35% too narrow, by our tests.", "r²SCAN can choose the wrong magnetic order, or give one to a crystal that really has none."], "caution": "Some of these results are doubtful; see the notes after them.", "values": {"formation_energy_eV_per_atom": -1.954, "energy_above_hull_meV_per_atom": 24, "cohesive_energy_eV_per_atom": 2.79, "band_gap_eV": 1.27, "gap_is_direct": true, "least_direct_gap_eV": 1.27, "density_g_per_cm3": 4.11, "volume_Å3_per_atom": 21.11, "magnetic_order": "antiferromagnetic", "kind_of_order_is_decided_in_this_method": false, "net_moment_μB_per_formula_unit": 0.0, "formation_energy_with_spin_orbit_eV_per_atom": -1.967, "band_gap_with_spin_orbit_eV": 1.21, "dimensions_of_bonding": 3, "is_polar": false, "nearest_neighbours_Å": {"Hg–F": 2.08, "Na–F": 2.3, "Cs–F": 2.98}, "neighbours": {"Cs": "6 F at 2.98 Å [CsF₆ octahedron, angles 79 to 105°]", "Na": "6 F at 2.30 Å [NaF₆ octahedron, angles 74 to 96°]", "Hg": "6 F at 2.08 Å [HgF₆ octahedron, angles 84 to 94°]", "F": "1 Hg at 2.08 Å, 1 Na at 2.30 Å and 1 Cs at 2.98 Å"}, "shortest_distances_of_other_pairs_Å": {"Na–Hg": 3.38}, "lowest_mixture_of_other_formulas": [{"formula": "Cs2HgF6", "space_group": "P6_3mc", "share_of_atoms": 0.5, "formation_energy_eV_per_atom": -2.024, "structure_is_by_analogy": true}, {"formula": "NaHgF4", "space_group": "I4/mcm", "share_of_atoms": 0.333, "formation_energy_eV_per_atom": -1.907, "structure_is_by_analogy": true}, {"formula": "NaF", "space_group": "Fm-3m", "share_of_atoms": 0.111, "formation_energy_eV_per_atom": -2.951, "structure_is_from": "the Materials Project"}, {"formula": "F2", "space_group": "C2/c", "share_of_atoms": 0.056, "formation_energy_eV_per_atom": -0.048, "structure_is_from": "the Materials Project"}], "energy_above_that_mixture_meV_per_atom": 24}, "structure": {"cell": {"a": 5.86, "c": 6.39}, "sites": [["Cs", "1a", 0, 0, 0], ["Na", "1d", "1/3", "2/3", 0.5], ["Hg", "1f", "2/3", "1/3", 0.5], ["F", "6l", 0.3864, 0.0285, 0.6832]], "relaxed_in": "r²SCAN", "before_relaxation": {"source": "a calculated one from the Alexandria database", "space_group": "P312", "cell": {"a": 6.008, "c": 6.324}, "sites": [["Cs", "1a", 0, 0, 0], ["Na", "1d", "1/3", "2/3", 0.5], ["Hg", "1f", "2/3", "1/3", 0.5], ["F", "6l", 0.388, 0.0275, 0.689]]}}, "notes_on_the_results": {"notes": ["The lowest orders that were compared lie within 1 meV per magnetic atom of each other, so in this method the crystal would order only below about 10 K, if at all, unless other pairs of spins couple more strongly.", "Through its 6 F, Na shares edges with 3 Hg. Through its 6 F, Hg shares edges with 3 Na. That count leaves out Cs.", "The relaxed crystal is itself among the listed phases, one from Alexandria.", "The magnetic order is undecided, since the lowest states are too close to rank with confidence.", "The gap depends on the order: in r²SCAN and on the same k-points, another state, with a net moment of 2.0 μB per formula unit, has a gap that is 0.08 eV narrower."]}, "run_times": {"relaxation_and_ground_state": ["The learned potential PET-MAD, first guess at the structure, which DFT may not use (9 atoms): 14 s on 4 vCPUs (AMD EPYC).", "Our DFT code, r²SCAN single point, 8 runs: from 11 s (9 atoms, 48 k-points, light settings) to 38 s (9 atoms, 294 k-points, spin-polarised) on 4 vCPUs (Intel Xeon), summing to 2.9 min.", "Our DFT code, r²SCAN single point (18 atoms, 147 k-points, spin-polarised): 7 s on 16 vCPUs (AMD EPYC).", "Our DFT code, r²SCAN relaxation (9 atoms, 4×4×4 k-mesh, spin-polarised, 6 steps): 20 s on 4 vCPUs (Intel Xeon).", "Our DFT code, r²SCAN single point with band energies, 4 runs (18 atoms, spin-polarised): from 14 s (32 k-points, bands at 12 k-points) to 35 s (147 k-points, bands at 25 k-points) on 16 vCPUs (Intel Xeon), summing to 1.7 min.", "Our DFT code, r²SCAN+SOC single point with band energies (18 atoms, 32 k-points, bands at 12 k-points): 40 s on 16 vCPUs (Intel Xeon).", "Together these used 54 vCPU-minutes."]}}